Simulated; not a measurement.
{"formula": "PdCrIrO6", "space_group": "P-31c", "property": "Bader charges", "method": {"name": "r²SCAN, with Bader's analysis of the density", "program": "our DFT code", "known_error": "In our tests on over 100 crystals, our DFT code's and VASP's mean charges of an element differed by 0.01 e in the median, and by about 0.3 e at most, in perchlorates, where our DFT code's match a calculation with all the electrons."}, "notes": ["A Bader charge is not an oxidation state: in a salt it's usually smaller, and in an alloy it also counts how the atoms share the space.", "Our own script averages the atoms' charges, and gives any maximum of the density on a bond between two like atoms of a non-metal or metalloid to those atoms.", "Electrons between the atoms, as in an electride, count as an atom's unless the density has a maximum there.", "The values leave out spin–orbit coupling.", "The remaining notes are on the crystal's structure and ground state.", "Without a U, r²SCAN can turn an insulating oxide or halide with moments into a metal.", "The magnetic orders were compared without spin–orbit coupling, which is strong on Ir, and can change which is lowest.", "r²SCAN can give a metal moments that are too large, or that the real one lacks, and can choose the wrong order."], "structure": {"cell": {"a": 4.942, "c": 8.699}, "sites": [["Pd", "2b", 0, 0, 0], ["Cr", "2c", "1/3", "2/3", 0.25], ["Ir", "2d", "2/3", "1/3", 0.25], ["O", "12i", -0.0064, 0.3481, 0.6273]], "relaxed_in": "r²SCAN", "starting_structure": "a calculated one from the Alexandria database"}, "values": {"mean_charges_e": {"Pd": 1.46, "Cr": 2.0, "Ir": 2.03, "O": -0.91}, "mean_basin_volumes_Å3": {"Pd": 11.8, "Cr": 6.8, "Ir": 11.0, "O": 10.4}}, "ground_state": {"method": "r²SCAN", "program": "our DFT code", "energy_above_hull_meV_per_atom": 80, "magnetic_order": "ferrimagnetic"}, "run_times": {"this_property": ["Our DFT code, r²SCAN single point with Bader charges (18 atoms, 600 k-points, spin-polarised): 22 s on 16 vCPUs (AMD EPYC)."]}}